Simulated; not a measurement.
{"formula": "Ni5Ga3Si2", "space_group": "Cmcm", "property": "electric field gradients and quadrupole couplings", "method": {"name": "r²SCAN", "program": "our DFT code", "known_error": "In our tests on 74 crystals, 83 quadrupole couplings of various elements lay typically 10% from the measured ones, and within 25% four times in five, though small ones can be far off."}, "notes": ["The gradients are for atoms at rest. Vzz is the tensor's principal value of largest size. A coupling is the size of eQVzz/h, for the isotope's tabulated quadrupole moment Q (Stone, IAEA, INDC(NDS)-0833, 2021). A site's number counts its element's sites in the structure's order."], "caution": "Some of these results are doubtful; see the notes after them.", "structure": {"cell": {"a": 3.778, "b": 11.843, "c": 10.961}, "sites": [["Ni", "4c", 0, 0.339, 0.25], ["Ni", "8f", 0, 0.159, 0.1357], ["Ni", "8f", 0, 0.4802, 0.636], ["Ga", "4a", 0, 0, 0], ["Ga", "8f", 0, 0.3311, 0.0218], ["Si", "4c", 0, 0.7099, 0.25], ["Si", "4c", 0, 0.9631, 0.25]], "relaxed_in": "r²SCAN", "starting_structure": "a calculated one from the Open Quantum Materials Database"}, "values": {"sites": {"Ni1": {"Vzz_1e21_V_per_m2": -3.69, "asymmetry": 0.9, "isotope": "61Ni", "quadrupole_coupling_size_MHz": 14.5, "highest_NQR_line_MHz": 8.14}, "Ni2": {"Vzz_1e21_V_per_m2": 2.06, "asymmetry": 0.94, "isotope": "61Ni", "quadrupole_coupling_size_MHz": 8.07, "highest_NQR_line_MHz": 4.59}, "Ni3": {"Vzz_1e21_V_per_m2": -1.41, "asymmetry": 0.49, "isotope": "61Ni", "quadrupole_coupling_size_MHz": 5.53, "highest_NQR_line_MHz": 2.87}, "Ga1": {"Vzz_1e21_V_per_m2": 12.0, "asymmetry": 0.27, "Vzz_axis": "at 77° to its shortest bond (to Ni)", "isotope": "69Ga", "quadrupole_coupling_size_MHz": 49.5, "highest_NQR_line_MHz": 25.1}, "Ga2": {"Vzz_1e21_V_per_m2": -6.86, "asymmetry": 0.56, "Vzz_axis": "towards a neighbouring Ni", "isotope": "69Ga", "quadrupole_coupling_size_MHz": 28.4, "highest_NQR_line_MHz": 14.9}, "Si1": {"Vzz_1e21_V_per_m2": -5.09, "asymmetry": 0.21}, "Si2": {"Vzz_1e21_V_per_m2": -4.89, "asymmetry": 0.17}}}, "ground_state": {"method": "r²SCAN", "program": "our DFT code", "energy_above_hull_meV_per_atom": 29, "magnetic_order": "none"}, "notes_on_the_results": {"notes": ["By Löwdin's projections, Ga1's p orbital along the axis of Vzz holds 0.63 electrons, and the two across it 0.88 each on average; Ga2's p orbital along the axis of Vzz holds 0.88 electrons, and the two across it 0.72 each on average. These counts move charge from anions to cations, so they compare only between sites with like neighbours, and to about 0.03 electron. In our tests such counts followed large changes of a gradient, but not always those of about 10%.", "The gradient at Ni1, Ni2 and Ni3 is less sure than the known error says. In our repeats of gradients over 0.3 × 10²¹ V/m² that passed our other checks, our DFT code's and VASP's sizes differed by over a quarter at 17 of 48 sites of Ni and 12 of 44 of Ir, against 4% of all others.", "At Ni1, Ni2, Ni3, Si1 and Si2, a coarser mesh of k-points may change the gradient by up to a quarter, or by 0.04 × 10²¹ V/m² where it is small.", "Where the asymmetry is near 1, Vzz's sign and axis say little."]}, "run_times": {"this_property": ["Our DFT code, r²SCAN single point with electric field gradients, 2 runs (20 atoms): 40 s (432 k-points) and 68 s (768 k-points) on 16 vCPUs (Intel Xeon).", "Our DFT code, r²SCAN single point (20 atoms, 432 k-points): 65 s on 16 vCPUs (Intel Xeon).", "Together these used 46 vCPU-minutes."]}}